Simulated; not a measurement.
{"formula": "Ca4PtCu", "space_group": "C2/c", "property": "electric field gradients and quadrupole couplings", "method": {"name": "r²SCAN", "program": "dft", "known_error": "These runs use's own PAW data, which differ from the ground state's."}, "notes": ["The gradients are for atoms at rest. Vzz is the tensor's principal value of largest size. A coupling is the size of eQVzz/h, for the isotope's tabulated quadrupole moment Q (Stone, IAEA, INDC(NDS)-0833, 2021). A site's number counts its element's sites in the structure's order.", "Spin–orbit coupling is left out, which can move the gradients at and beside Pt. In our tests it moved some heavy elements' by next to nothing, and Bi's in Bi₂Se₃ by over half.", "We haven't compared a gradient at Pt with measurement, so the known error doesn't cover it."], "caution": "Some of these results are doubtful; see the notes after them.", "structure": {"cell": {"a": 9.34, "b": 13.512, "c": 6.665, "beta": 124.77}, "sites": [["Ca", "8f", 0.1233, 0.1749, 0.0939], ["Ca", "8f", 0.2017, 0.4403, 0.2637], ["Pt", "4e", 0, 0.0033, 0.25], ["Cu", "4e", 0, 0.636, 0.25]], "relaxed_in": "r²SCAN", "starting_structure": "a guess, made by putting other elements into a known structure and scaling its cell"}, "values": {"sites": {"Ca1": {"Vzz_1e21_V_per_m2": -1.5, "asymmetry": 0.19, "isotope": "43Ca", "quadrupole_coupling_size_MHz": 1.48, "highest_NQR_line_MHz": 0.316}, "Ca2": {"Vzz_1e21_V_per_m2": 2.4, "asymmetry": 0.88, "isotope": "43Ca", "quadrupole_coupling_size_MHz": 2.37, "highest_NQR_line_MHz": 0.466}, "Pt": {"Vzz_1e21_V_per_m2": -13.0, "asymmetry": 0.57, "Vzz_axis": "along c"}, "Cu": {"Vzz_1e21_V_per_m2": 1.7, "asymmetry": 0.03, "isotope": "63Cu", "quadrupole_coupling_size_MHz": 9.07, "highest_NQR_line_MHz": 4.53}}}, "ground_state": {"method": "r²SCAN", "program": "dft", "energy_above_hull_meV_per_atom": 73, "magnetic_order": "none"}, "notes_on_the_results": {"notes": ["By Löwdin's projections in the DFT code, Pt's d orbitals hold 9.21 electrons, and dxy + dx²−y² − (dxz + dyz)/2 − dz² is +0.01, with z along the axis of Vzz. These counts move charge from anions to cations, so they compare only between sites with like neighbours, and to about 0.03 electron. A positive imbalance makes Vzz more positive, but uneven p orbitals, which aren't counted, often outweigh it.", "The gradient at Pt is what is left of large parts that cancel.", "At Ca1, Ca2 and Cu, a coarser mesh of k-points may change the gradient by up to a quarter, or by 0.04 × 10²¹ V/m² where it is small.", "Where the asymmetry is near 1, Vzz's sign and axis say little."]}, "run_times": {"this_property": ["r²SCAN single point with electric field gradients (12 atoms, 588 k-points): 2.8 min on 4 vCPUs (Intel Xeon).", "r²SCAN single point with electric field gradients on a coarser k-mesh as a check (12 atoms, 288 k-points): 60 s on 4 vCPUs (Intel Xeon).", "r²SCAN single point (12 atoms, 288 k-points): 20 s on 16 vCPUs (AMD EPYC).", "Together these used 21 vCPU-minutes."]}}